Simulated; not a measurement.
{"formula": "Rb5PuO6", "space_group": "C2/m", "property": "band gap", "method": {"name": "HSE06, without phonons or spin–orbit coupling", "program": "dft", "known_error": "We have no test on such magnets, and in our tests on four magnetic dioxides of actinides HSE06 missed the measured gap by 0.3 eV on average."}, "notes": ["The least direct gap is taken within one spin.", "Spin–orbit coupling, which is left out, splits a partly filled f shell, and may change this gap markedly.", "Coordinates of k are in the reciprocal axes of the conventional cell.", "The remaining notes are on the crystal's structure and ground state.", "A partly filled 5f shell has several states in r²SCAN, and a calculation can end in one that is up to 0.1 eV per atom above the lowest, with another gap and another ranking of the magnetic orders.", "r²SCAN puts the filled 5f levels of plutonium too high and the empty ones too low, so the real gap may be much wider than r²SCAN's, as it was by 1.5 to 2 eV in our tests of three dioxides.", "r²SCAN can choose the wrong magnetic order, or give one to a crystal that really has none."], "caution": "The crystal's structure or ground state is in some doubt; see the notes after the results.", "structure": {"cell": {"a": 6.796, "b": 11.622, "c": 6.585, "beta": 110.39}, "sites": [["Rb", "2a", 0, 0, 0], ["Rb", "4g", 0, 0.3311, 0], ["Rb", "4h", 0, 0.1658, 0.5], ["Pu", "2d", 0, 0.5, 0.5], ["O", "4i", 0.3222, 0, 0.6897], ["O", "8j", 0.1856, 0.3772, 0.6917]], "relaxed_in": "r²SCAN", "starting_structure": "a calculated one from the Alexandria database"}, "values": {"band_gap_eV": 3.47, "gap_type": "indirect, but nearly direct", "valence_top_at": "zone-boundary point k = (0.5, 0.5, −0.5)", "conduction_bottom_at": "zone-boundary point k = (0, 1, 0)", "least_direct_gap_eV": 3.48, "least_direct_gap_at": "zone-boundary point k = (0, 1, 0)", "band_gap_with_spin_orbit_eV": null}, "ground_state": {"method": "r²SCAN", "program": "dft", "energy_above_hull_meV_per_atom": 0, "band_gap_eV": 2.34, "band_gap_with_spin_orbit_eV": 1.77, "magnetic_order": "ferromagnetic", "kind_of_order_is_decided_in_this_method": false}, "notes_on_the_results": {"notes": ["Both edges belong to the majority spin.", "HSE06 with spin–orbit coupling isn't set up here for magnets. The change that the coupling makes in r²SCAN would leave a gap of 2.91 eV, but what it does to this partly filled shell there needn't hold in HSE06.", "The remaining notes are on the crystal's structure and ground state.", "The ground state's moments on plutonium are the spins alone, without the orbital moments that spin–orbit coupling brings. The real moments on plutonium, and their order, may be quite different, or they may vanish.", "The magnetic order is undecided, since the lowest states are too close to rank with confidence."]}, "run_times": {"this_property": ["HSE06 single point with band energies, 2 runs (12 atoms, 30 k-points, bands at 7 k-points, spin-polarised): 3.6 to 3.7 min each on 16 vCPUs (Intel Xeon).", "PBEsol+U single point, 2 runs (12 atoms, 18 k-points, spin-polarised): 7 to 8 s each on 4 vCPUs.", "PBEsol+U search for the lowest filling of the orbitals (12 atoms, 18 k-points, spin-polarised, light settings): 86 s on 4 vCPUs (AMD EPYC).", "Together these used 2.1 vCPU-hours."]}}